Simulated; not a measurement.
{"formula": "ZrW2O8", "space_group": "P2_13", "property": "the gap and the moments in HISS, a hybrid with two range separations", "method": {"name": "a middle-range hybrid, starting from the crystal as relaxed in r²SCAN", "program": "dft", "run_in": "HISS", "in_general": "HISS has exact exchange only at middle range (Lucero et al., 2012). Spin–orbit coupling and zero-point motion are left out. Allowing for those, in our tests it usually beat HSE06 in main-group semiconductors above 1.5 eV (tetrahedral ones mostly within 0.3), copper and silver halides, and wide-gap ionic crystals, though there it stays too narrow. Narrower gaps were too wide, and transition-metal oxides' by up to 3 eV. The DFT code gives the levels and the moments, and our own scripts find the band edges among them.", "caveats": ["The authors of HISS fitted its three parameters partly to the band gaps of a small set of solids, and this crystal may have been among them."]}, "notes": ["The DFT code calculated the crystal as relaxed in r²SCAN, with no atom moved, in HISS, which has exact exchange only at middle range, on PBE: at most 36%, where two electrons are 0.8 Å apart, and none where they meet or are far apart."], "structure": {"cell": {"a": 9.21}, "sites": [["Zr", "4a", 0.2516, 0.2516, 0.2516], ["W", "4a", 0.5914, 0.5914, 0.5914], ["W", "4a", 0.8497, 0.8497, 0.8497], ["O", "4a", 0.484, 0.484, 0.484], ["O", "4a", 0.7409, 0.7409, 0.7409], ["O", "12b", 0.036, 0.8064, 0.8166], ["O", "12b", 0.0442, 0.3036, 0.188]], "relaxed_in": "r²SCAN", "starting_structure": "a measured one from the Crystallography Open Database"}, "values": {"band_gap_by_HISS_in_eV": 5.98, "excess_of_the_least_direct_gap_over_the_band_gap_by_HISS_in_eV": 0.07}, "notes_on_the_results": {"notes": ["Band gap (HISS): 5.98 eV, indirect, from R to a point near k = (0.43, 0, 0). The least direct gap is 6.05 eV, at a point near k = (0.43, 0, 0). r²SCAN's own gap is 4.16 eV, and its least direct gap is 4.24 eV. Here k is in the reciprocal axes of the conventional cell."]}, "run_times": {"this_calculation": ["HISS single point with band energies (44 atoms, 2×2×2 k-mesh, bands at 1 k-point): 2.4 min on 16 vCPUs (AMD EPYC)."]}}